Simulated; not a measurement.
{"material": "amorphous SiO₂/largely crystalline HfO₂ with an oxide layer of 50% Ra and 50% Th", "family": "dipole layers between amorphous silica and largely crystalline hafnia", "design": {"dopant": "Ra", "codopant": "Th", "share": 50}, "added_cations_1e14_per_cm2": {"Ra": 3.63, "Th": 3.63}, "method": "Learned potentials made this structure. NEP89 quenched the two films, and PET-MAD relaxed them, and then, with every mass set to 25 u, melted the middle of the stack at 5000 K, held it at 3200 K for 4.5 ps, cooled it to 1400 K in 9 ps and then to 100 K, and relaxed it. r²SCAN at 500 eV (PAW, Γ point, dipole correction) then relaxed it for up to 12 steps, towards 0.12 eV/Å. Atoms tagged 0 stayed where the potentials put them, and those tagged 2 moved as one body. The undoped stacks' and crystalline oxides' values were calculated beforehand in the DFT code, with the same PAW files. A threshold shift is the vacuum step of a blank, which is the same stack with a layer of HfO₂, less this stack's.", "check_against_measurements": "This method missed its check: for six elements, differences between mean shifts were 0.32 V off, where 0.25 was allowed and predicting no change gives 0.44. That supports a large change's direction, and not its size. The other quantities are unchecked. No measured shift was compared for Ra. No measured shift was compared for Th.", "limits": "There is no silicon channel, gate metal or fixed charge, and the layer was put at the interface by hand. The potentials have no explicit long-range electrostatics. PET-MAD's energies favour large dipoles more than r²SCAN's do, so it probably exaggerates differences between layers. The slab's free faces can set its gap. The melt's height is fixed by an assumed volume for each oxide, which the added thickness mostly repeats.", "note": "This is one small glass. Its step scatters from glass to glass by 0.6 to 1.2 V, depending on the layer, so only the mean of many is a prediction. A state's shares are as the DFT code divides it among the atoms, and another division would give other shares.", "zero_of_the_shifts": "The blank only adds HfO₂ to HfO₂, which should shift nothing, yet its vacuum step lies 0.26 ± 0.05 V from that of the stack with no layer, for an unknown cause. So the zero of these shifts is unsure by about that much, and those from the blank were mostly more negative than the measured ones.", "threshold_shift_of_all_cells_V": {"mean": -0.759, "standard_error": 0.076, "cells": 128, "mean_from_the_stack_with_no_layer": -0.494}, "r2SCAN": {"vacuum_step_hafnia_less_silica_eV": -1.314, "slab_gap_eV": 3.745, "highest_filled_state_shares": {"O": 0.82, "Si": 0.01, "Hf": 0.0, "Th": 0.13, "Ra": 0.04}, "lowest_empty_state_shares": {"O": 0.44, "Si": 0.0, "Hf": 0.44, "Th": 0.11, "Ra": 0.0}, "threshold_shift_V": 0.338, "largest_force_left_eV_per_angstrom": 0.108, "dopants": {"Ra": {"effective_coordination_number": 5.73, "oxygen_bond_angstrom": 2.777, "share_of_its_oxygens_on_Si": 0.19, "share_of_its_oxygens_on_Hf": 0.81}, "Th": {"effective_coordination_number": 5.24, "oxygen_bond_angstrom": 2.31, "share_of_its_oxygens_on_Si": 0.32, "share_of_its_oxygens_on_Hf": 0.63}}, "Si_O_Si_bridges": 44, "oxygens_on_one_Si": 8, "O_O_bonds": 0}, "structure_from_the_learned_potentials": {"cell_angstrom": [10.5, 10.5, 30.0], "elements": "O O O O O O Si O Si Si Si O O O O O Si Si Si O O O O O O Si Si Si O O O Si O O O O Si O O O O Si O O O O Si Si O O Si Si O O Si O O O O O Si Si Si Si O O O Si O O O Si O O Hf O O Hf O Hf O O O Hf O Hf O O O O Hf O Hf Hf Hf Hf O O O O O O Hf O O O Hf O Hf O O O O Hf O O Hf Hf O O O Hf O O Hf O Hf O O O Hf Hf O O O Hf Hf O O O O Hf O O Th Th Ra Ra O O O Ra Ra Th Th O O O O O O O O O", "tags": "10111001101101000101001001100010000101111001000010001111001111100101010121112212222122111221211121121122211112112222121221122112211122122111222111111111111111111111", "positions_angstrom": [[7.781, 2.487, 9.942], [5.072, 6.774, 6.426], [5.601, 6.167, 9.995], [8.041, 4.297, 11.712], [1.428, 8.464, 11.726], [7.881, 7.636, 6.088], [1.552, 8.604, 6.431], [7.326, 8.141, 10.801], [4.085, 5.736, 9.737], [4.148, 9.952, 6.263], [7.873, 9.604, 11.217], [3.323, 6.986, 10.45], [2.979, 3.093, 6.333], [5.651, 2.904, 11.555], [3.766, 5.393, 8.155], [9.77, 1.144, 8.52], [4.413, 2.364, 6.564], [2.95, 0.846, 11.804], [8.202, 1.289, 8.924], [3.732, 4.419, 10.6], [1.189, 4.68, 7.914], [5.832, 3.13, 6.256], [9.46, 9.658, 11.802], [2.469, 7.542, 7.295], [9.342, 5.638, 5.367], [1.826, 7.068, 11.006], [0.521, 9.735, 11.334], [9.357, 4.074, 5.814], [6.7, 7.83, 8.28], [0.802, 9.751, 7.294], [0.948, 6.81, 9.696], [0.252, 5.694, 8.776], [4.373, 0.968, 5.716], [9.897, 6.681, 7.775], [2.63, 5.498, 5.832], [8.019, 5.988, 9.629], [3.447, 0.871, 8.717], [5.504, 2.838, 14.957], [0.537, 9.751, 9.752], [7.675, 2.043, 12.759], [9.446, 6.429, 11.818], [7.42, 2.819, 6.536], [1.883, 1.278, 8.534], [6.634, 5.151, 14.556], [0.444, 3.66, 5.726], [4.423, 2.023, 8.152], [1.805, 4.212, 6.458], [0.62, 0.262, 8.534], [3.783, 10.49, 12.859], [3.784, 10.035, 7.856], [9.432, 7.019, 6.235], [6.34, 7.835, 6.702], [3.583, 0.612, 10.314], [10.069, 4.679, 9.871], [6.872, 7.094, 9.679], [4.296, 5.191, 15.864], [8.34, 2.939, 5.128], [7.462, 1.465, 7.469], [1.327, 0.532, 11.911], [3.176, 2.42, 12.208], [4.212, 3.632, 11.917], [8.893, 5.321, 10.775], [5.185, 4.437, 14.706], [3.541, 6.37, 6.88], [8.438, 3.956, 7.212], [7.812, 10.477, 9.827], [2.795, 9.296, 5.558], [7.282, 2.873, 11.432], [5.598, 9.187, 6.138], [6.965, 9.999, 12.47], [0.24, 7.899, 5.691], [0.086, 6.27, 12.96], [7.788, 3.042, 22.854], [8.718, 6.318, 18.918], [2.304, 6.363, 20.695], [6.347, 5.042, 17.749], [7.788, 10.043, 22.854], [3.95, 1.288, 23.351], [1.29, 4.533, 20.895], [1.284, 6.537, 24.446], [7.832, 1.29, 24.811], [10.316, 6.539, 23.052], [10.315, 3.039, 23.054], [10.237, 3.23, 20.553], [2.579, 4.788, 24.822], [1.285, 3.037, 24.447], [4.819, 7.17, 18.452], [3.362, 9.895, 18.691], [9.038, 1.336, 21.143], [7.832, 4.789, 24.809], [6.539, 3.036, 24.441], [3.659, 8.059, 20.972], [9.202, 4.788, 23.339], [2.926, 3.122, 20.654], [5.012, 5.216, 19.17], [8.089, 9.881, 20.616], [0.138, 1.287, 24.867], [9.257, 9.633, 19.004], [6.3, 0.247, 20.233], [5.392, 1.286, 24.872], [1.574, 5.248, 15.969], [4.239, 0.712, 15.934], [1.285, 10.036, 24.447], [0.138, 4.788, 24.868], [2.538, 6.541, 22.865], [3.876, 4.906, 21.205], [8.144, 4.18, 17.9], [9.071, 4.767, 21.25], [2.919, 6.343, 16.9], [10.314, 10.037, 23.056], [7.815, 2.745, 16.534], [4.017, 1.549, 21.283], [5.063, 10.037, 23.059], [6.538, 6.536, 24.44], [2.579, 1.291, 24.823], [5.391, 8.286, 24.872], [3.084, 9.829, 16.727], [9.202, 1.288, 23.339], [1.074, 7.37, 17.235], [2.537, 3.042, 22.864], [7.789, 6.541, 22.854], [7.888, 6.465, 20.761], [1.302, 0.01, 16.491], [2.58, 8.29, 24.821], [3.951, 8.287, 23.349], [9.095, 8.202, 21.269], [9.95, 7.833, 18.464], [5.392, 4.787, 24.872], [7.831, 8.289, 24.808], [9.164, 7.843, 16.563], [5.022, 8.894, 19.475], [10.428, 6.393, 15.742], [0.137, 8.286, 24.869], [5.063, 3.037, 23.059], [2.902, 5.532, 18.821], [6.539, 10.036, 24.441], [9.202, 8.287, 23.338], [7.251, 2.616, 18.984], [9.906, 3.553, 18.692], [6.765, 8.163, 20.31], [5.063, 6.536, 23.057], [3.95, 4.787, 23.35], [2.537, 10.043, 22.865], [0.9, 7.467, 19.896], [5.671, 0.831, 13.711], [6.297, 2.444, 20.858], [6.439, 7.414, 16.143], [9.728, 10.132, 14.895], [6.464, 5.034, 20.537], [1.501, 6.006, 12.196], [10.2, 5.055, 13.945], [1.364, 2.687, 16.77], [1.47, 10.041, 20.472], [8.488, 3.558, 14.484], [6.118, 1.294, 17.182], [9.062, 5.054, 16.314], [1.376, 2.111, 19.933], [3.548, 8.03, 16.037], [10.082, 2.229, 14.98], [5.882, 9.683, 17.779], [4.385, 4.521, 13.248], [0.071, 7.498, 14.029], [6.985, 0.259, 15.39], [4.483, 3.198, 19.264]]}, "structure_after_r2SCAN": {"cell_angstrom": [10.5, 10.5, 30.0], "elements": "O O O O O O Si O Si Si Si O O O O O Si Si Si O O O O O O Si Si Si O O O Si O O O O Si O O O O Si O O O O Si Si O O Si Si O O Si O O O O O Si Si Si Si O O O Si O O O Si O O Hf O O Hf O Hf O O O Hf O Hf O O O O Hf O Hf Hf Hf Hf O O O O O O Hf O O O Hf O Hf O O O O Hf O O Hf Hf O O O Hf O O Hf O Hf O O O Hf Hf O O O Hf Hf O O O O Hf O O Th Th Ra Ra O O O Ra Ra Th Th O O O O O O O O O", "tags": "10111001101101000101001001100010000101111001000010001111001111100101010121112212222122111221211121121122211112112222121221122112211122122111222111111111111111111111", "positions_angstrom": [[7.798, 2.487, 9.922], [5.072, 6.774, 6.426], [5.643, 6.165, 9.976], [8.051, 4.274, 11.692], [1.456, 8.411, 11.72], [7.881, 7.636, 6.088], [1.552, 8.604, 6.431], [7.424, 8.108, 10.772], [4.129, 5.72, 9.739], [4.148, 9.952, 6.263], [7.952, 9.576, 11.185], [3.35, 6.972, 10.419], [2.979, 3.093, 6.333], [5.698, 2.827, 11.514], [3.766, 5.393, 8.155], [9.77, 1.144, 8.52], [4.413, 2.364, 6.564], [3.015, 0.845, 11.823], [8.202, 1.289, 8.924], [3.822, 4.41, 10.619], [1.189, 4.68, 7.914], [5.832, 3.13, 6.256], [9.52, 9.625, 11.791], [2.469, 7.542, 7.295], [9.342, 5.638, 5.367], [1.854, 7.026, 10.984], [0.586, 9.711, 11.334], [9.357, 4.074, 5.814], [6.7, 7.83, 8.28], [0.802, 9.751, 7.294], [0.964, 6.816, 9.669], [0.252, 5.694, 8.776], [4.373, 0.968, 5.716], [9.897, 6.681, 7.775], [2.63, 5.498, 5.832], [8.068, 5.969, 9.624], [3.447, 0.871, 8.717], [5.74, 2.669, 14.858], [0.589, 9.752, 9.752], [7.768, 1.964, 12.705], [9.505, 6.366, 11.872], [7.42, 2.819, 6.536], [1.883, 1.278, 8.534], [6.923, 4.94, 14.537], [0.444, 3.66, 5.726], [4.423, 2.023, 8.152], [1.805, 4.212, 6.458], [0.62, 0.262, 8.534], [3.87, 10.516, 12.88], [3.784, 10.035, 7.856], [9.432, 7.019, 6.235], [6.34, 7.835, 6.702], [3.606, 0.601, 10.307], [10.099, 4.67, 9.877], [6.922, 7.075, 9.666], [4.647, 4.958, 15.916], [8.34, 2.939, 5.128], [7.462, 1.465, 7.469], [1.402, 0.483, 11.931], [3.194, 2.432, 12.182], [4.298, 3.586, 11.923], [8.922, 5.3, 10.794], [5.456, 4.272, 14.675], [3.541, 6.37, 6.88], [8.438, 3.956, 7.212], [7.851, 10.457, 9.805], [2.795, 9.296, 5.558], [7.324, 2.836, 11.435], [5.598, 9.187, 6.138], [6.997, 9.948, 12.396], [0.24, 7.899, 5.691], [0.187, 6.105, 12.965], [8.17, 2.61, 22.968], [9.072, 5.91, 19.022], [2.679, 5.955, 20.787], [6.713, 4.689, 17.839], [8.169, 9.612, 22.969], [4.331, 0.857, 23.466], [1.673, 4.117, 21.004], [1.666, 6.106, 24.561], [8.213, 0.859, 24.926], [10.698, 6.108, 23.167], [10.697, 2.608, 23.169], [10.62, 2.813, 20.622], [2.96, 4.356, 24.937], [1.666, 2.606, 24.561], [5.202, 6.809, 18.586], [3.766, 9.511, 18.798], [9.46, 0.911, 21.267], [8.213, 4.358, 24.924], [6.92, 2.605, 24.555], [4.038, 7.636, 21.102], [9.583, 4.357, 23.453], [3.306, 2.701, 20.742], [5.38, 4.846, 19.241], [8.48, 9.467, 20.733], [0.52, 0.856, 24.981], [9.658, 9.222, 19.143], [6.72, -0.1, 20.331], [5.773, 0.855, 24.986], [1.928, 4.964, 15.928], [4.626, 0.411, 16.083], [1.666, 9.605, 24.561], [0.519, 4.358, 24.983], [2.919, 6.11, 22.979], [4.254, 4.478, 21.315], [8.521, 3.849, 17.986], [9.435, 4.343, 21.36], [3.234, 6.022, 16.964], [10.696, 9.606, 23.17], [8.052, 2.469, 16.599], [4.418, 1.155, 21.396], [5.444, 9.606, 23.174], [6.92, 6.105, 24.554], [2.96, 0.86, 24.938], [5.773, 7.855, 24.986], [3.424, 9.525, 16.847], [9.583, 0.857, 23.454], [1.404, 6.984, 17.322], [2.918, 2.611, 22.978], [8.171, 6.11, 22.968], [8.267, 6.063, 20.873], [1.656, -0.315, 16.596], [2.961, 7.859, 24.935], [4.332, 7.856, 23.464], [9.482, 7.776, 21.393], [10.309, 7.426, 18.546], [5.773, 4.356, 24.986], [8.212, 7.858, 24.923], [9.517, 7.481, 16.665], [5.401, 8.51, 19.583], [10.751, 6.07, 15.772], [0.519, 7.855, 24.983], [5.444, 2.606, 23.174], [3.284, 5.169, 18.896], [6.92, 9.605, 24.556], [9.584, 7.856, 23.453], [7.683, 2.261, 19.105], [10.278, 3.186, 18.78], [7.149, 7.784, 20.466], [5.444, 6.105, 23.172], [4.331, 4.356, 23.465], [2.918, 9.612, 22.979], [1.279, 7.042, 19.986], [5.824, 0.638, 13.815], [6.676, 2.082, 20.956], [6.792, 7.068, 16.305], [10.027, 9.812, 14.931], [6.824, 4.668, 20.622], [1.563, 5.899, 12.114], [10.332, 4.85, 13.905], [1.549, 2.397, 16.735], [1.817, 9.634, 20.594], [8.707, 3.261, 14.522], [6.555, 0.885, 17.307], [9.474, 4.659, 16.39], [1.749, 1.708, 20.04], [3.856, 7.731, 16.146], [10.277, 1.923, 14.905], [6.352, 9.277, 17.921], [4.568, 4.438, 13.268], [0.312, 7.268, 14.092], [7.304, 0.048, 15.394], [4.893, 2.806, 19.37]]}, "run_times": ["melt and quench of 2 cells with the learned potential PET-MAD, 64 runs (164 atoms): 2,146 to 8,077 s each on 4 vCPUs (AMD EPYC, Intel Xeon).", "r²SCAN relaxation, 128 runs (164 atoms): 296 to 2,464 s each on 16 vCPUs (AMD EPYC, Intel Xeon).", "HSE06 single point, 4 runs (164 atoms): 992 to 1,272 s each on 16 vCPUs (Intel Xeon)."]}